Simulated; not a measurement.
{"formula": "SrScAu2Ga2", "space_group": "P-3m1", "property": "Mössbauer parameters", "of": {"nucleus": "197Au"}, "method": {"name": "r²SCAN", "program": "dft", "known_error": "Those of linear gold(I) were 11 to 38% too small, and those of square-planar gold(III) up to 1.9 mm/s off, most of all where the measured one is near zero."}, "notes": ["Spin–orbit coupling is left out, which can move the gradients at and beside Au. In our tests it moved some heavy elements' by next to nothing, and Bi's in Bi₂Se₃ by over half.", "The line was fitted to shifts from −1.47 to +2.45 mm/s, so one outside that range may be further off."], "values": {"sites": {"Au": {"isomer_shift_mm_per_s": null, "quadrupole_splitting_mm_per_s": 3.15, "Vzz_1e21_V_per_m2": 29.7, "asymmetry": 0, "Vzz_axis": "along c (towards a neighbouring Ga)"}}}, "structure": {"cell": {"a": 4.494, "c": 7.421}, "sites": [["Sr", "1a", 0, 0, 0], ["Sc", "1b", 0, 0, 0.5], ["Au", "2d", "1/3", "2/3", 0.3091], ["Ga", "2d", "1/3", "2/3", 0.6944]], "relaxed_in": "r²SCAN", "starting_structure": "a calculated one from the Alexandria database"}, "ground_state": {"method": "r²SCAN", "program": "dft", "energy_above_hull_meV_per_atom": 0, "magnetic_order": "none"}, "notes_on_the_results": {"notes": ["The parameters are for atoms at rest. Velocities are for the γ ray of 77.3 keV. The splitting has the sign of eQVzz, for the ground level's tabulated quadrupole moment Q of +547 mb (Stone, IAEA, INDC(NDS)-0833, 2021).", "At Au the isomer shift comes out as +4.59 mm/s.", "By Löwdin's projections in the DFT code, Au's d orbitals hold 9.54 electrons, and dxy + dx²−y² − (dxz + dyz)/2 − dz² is −0.05, with z along the axis of Vzz. These counts move charge from anions to cations, so they compare only between sites with like neighbours, and to about 0.03 electron. A positive imbalance makes Vzz more positive, but uneven p orbitals, which aren't counted, often outweigh it.", "The isomer shift is against a source in Pt, from the density at the nucleus by a straight line that is fitted to the measured shifts of 12 sites. It misses those by nearly a fifth of their range, so the shift isn't given as a value."]}, "run_times": {"this_property": ["r²SCAN single point with electric field gradients (6 atoms, 3,564 k-points): 2.6 min on 4 vCPUs (Intel Xeon).", "r²SCAN single point with electric field gradients on a coarser k-mesh as a check (6 atoms, 1,728 k-points): 41 s on 4 vCPUs (Intel Xeon).", "r²SCAN single point (6 atoms, 847 k-points): 16 s on 4 vCPUs (AMD EPYC).", "Together these used 14 vCPU-minutes."]}}